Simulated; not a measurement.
{"material": "amorphous SiO₂/largely crystalline HfO₂ with an oxide layer of 75% Nb and 25% Th", "family": "dipole layers between amorphous silica and largely crystalline hafnia", "design": {"dopant": "Nb", "codopant": "Th", "share": 25}, "added_cations_1e14_per_cm2": {"Nb": 5.44, "Th": 1.81}, "method": "Learned potentials made this structure. NEP89 quenched the two films, and PET-MAD relaxed them, and then, with every mass set to 25 u, melted the middle of the stack at 5000 K, held it at 3200 K for 4.5 ps, cooled it to 1400 K in 9 ps and then to 100 K, and relaxed it. r²SCAN at 500 eV (PAW, Γ point, dipole correction) then relaxed it for up to 12 steps, towards 0.12 eV/Å. Atoms tagged 0 stayed where the potentials put them, and those tagged 2 moved as one body. The undoped stacks' and crystalline oxides' values were calculated beforehand in the DFT code, with the same PAW files. A threshold shift is the vacuum step of a blank, which is the same stack with a layer of HfO₂, less this stack's.", "check_against_measurements": "This method missed its check: for six elements, differences between mean shifts were 0.32 V off, where 0.25 was allowed and predicting no change gives 0.44. That supports a large change's direction, and not its size. The other quantities are unchecked. No measured shift was compared for Nb. No measured shift was compared for Th.", "limits": "There is no silicon channel, gate metal or fixed charge, and the layer was put at the interface by hand. The potentials have no explicit long-range electrostatics. PET-MAD's energies favour large dipoles more than r²SCAN's do, so it probably exaggerates differences between layers. The slab's free faces can set its gap. The melt's height is fixed by an assumed volume for each oxide, which the added thickness mostly repeats.", "note": "This is one small glass. Its step scatters from glass to glass by 0.6 to 1.2 V, depending on the layer, so only the mean of many is a prediction. A state's shares are as the DFT code divides it among the atoms, and another division would give other shares.", "zero_of_the_shifts": "The blank only adds HfO₂ to HfO₂, which should shift nothing, yet its vacuum step lies 0.26 ± 0.05 V from that of the stack with no layer, for an unknown cause. So the zero of these shifts is unsure by about that much, and those from the blank were mostly more negative than the measured ones. This layer's mean shift is negative from the blank and positive from the stack with no layer, so the calculation doesn't show which way it moves a threshold.", "threshold_shift_of_all_cells_V": {"mean": -0.131, "standard_error": 0.058, "cells": 126, "mean_from_the_stack_with_no_layer": 0.15}, "r2SCAN": {"vacuum_step_hafnia_less_silica_eV": -1.258, "slab_gap_eV": 3.604, "highest_filled_state_shares": {"O": 0.95, "Si": 0.01, "Hf": 0.01, "Nb": 0.01, "Th": 0.01}, "lowest_empty_state_shares": {"O": 0.34, "Si": 0.0, "Hf": 0.03, "Nb": 0.61, "Th": 0.02}, "threshold_shift_V": -0.137, "largest_force_left_eV_per_angstrom": 0.683, "dopants": {"Nb": {"effective_coordination_number": 4.28, "oxygen_bond_angstrom": 1.896, "share_of_its_oxygens_on_Si": 0.17, "share_of_its_oxygens_on_Hf": 0.46}, "Th": {"effective_coordination_number": 5.02, "oxygen_bond_angstrom": 2.29, "share_of_its_oxygens_on_Si": 0.33, "share_of_its_oxygens_on_Hf": 0.17}}, "Si_O_Si_bridges": 44, "oxygens_on_one_Si": 8, "O_O_bonds": 0}, "structure_from_the_learned_potentials": {"cell_angstrom": [10.5, 10.5, 30.0], "elements": "O O Si O Si O O O O O Si Si O O O O O O O Si O O Si O O O O O Si O O O O Si O Si O Si O O Si O O O Si O O O Si O Si Si Si Si Si O O O O O O O O O Si Si Si Si O Si O Si O O O Hf O O O O O O O Hf Hf O O O O O Hf Hf O O O O O O Hf Hf O O Hf O Hf O O Hf Hf O Hf Hf O O Hf O Hf O O Hf O O O O O O Hf O Hf O O Hf O O O Hf O Hf Hf O O Hf Hf O Nb O O Th O O O O O O Nb O Nb O O Th O O Nb O O O O O O Nb Nb", "tags": "111011001000011111000100110010101011101010011011010000000011000001111111212212121112222111212211112111111221122112221222212122221122111211222112111111111111111111111111111", "positions_angstrom": [[1.564, 3.553, 12.17], [10.072, 4.694, 9.459], [2.244, 0.437, 9.556], [2.556, 7.418, 8.809], [2.257, 2.133, 11.858], [7.546, 0.732, 13.674], [2.048, 0.667, 7.982], [3.734, 3.728, 6.048], [1.557, 9.533, 9.971], [0.396, 8.59, 7.764], [4.088, 7.032, 8.458], [5.14, 9.681, 6.929], [4.251, 5.845, 7.371], [2.039, 1.154, 13.088], [5.279, 0.199, 12.037], [7.523, 3.462, 13.164], [0.103, 7.344, 9.893], [8.581, 5.959, 13.64], [7.866, 5.01, 7.659], [4.957, 4.532, 6.733], [5.914, 10.472, 8.131], [8.141, 0.056, 9.481], [1.022, 4.642, 8.622], [4.654, 8.32, 7.669], [6.083, 1.755, 10.157], [6.28, 8.937, 10.29], [7.579, 8.41, 7.96], [7.849, 2.363, 8.399], [8.274, 2.03, 12.921], [9.134, 9.117, 5.887], [9.744, 2.03, 13.549], [1.551, 3.405, 7.71], [6.93, 4.344, 9.99], [1.189, 8.236, 9.112], [6.89, 8.815, 12.86], [9.751, 6.047, 10.365], [4.364, 8.313, 12.098], [7.139, 3.821, 8.479], [2.878, 5.76, 12.126], [9.204, 5.132, 5.516], [1.62, 4.983, 11.456], [6.347, 9.361, 5.854], [3.873, 10.435, 6.256], [2.045, 4.898, 9.858], [5.728, 9.167, 11.805], [7.524, 7.031, 5.773], [6.347, 5.695, 12.116], [1.589, 1.6, 10.458], [2.306, 0.413, 6.398], [3.826, 0.378, 9.875], [7.704, 5.474, 6.111], [7.001, 9.549, 8.954], [0.225, 5.644, 5.904], [2.143, 3.384, 6.168], [7.676, 8.526, 6.334], [5.615, 3.677, 7.95], [6.231, 4.824, 5.704], [2.024, 1.841, 5.665], [5.272, 6.51, 9.663], [8.401, 1.886, 11.278], [0.423, 7.21, 5.448], [0.58, 5.734, 7.498], [1.295, 9.807, 5.732], [1.266, 4.502, 5.339], [0.193, 8.676, 6.173], [6.6, 5.848, 10.508], [7.251, 5.069, 13.383], [7.673, 1.563, 9.87], [8.177, 6.463, 10.432], [7.477, 9.652, 14.142], [3.853, 2.378, 11.548], [4.775, 1.223, 10.897], [9.174, 6.916, 22.826], [4.062, 8.273, 20.518], [7.425, 9.668, 24.6], [5.677, 8.38, 24.22], [0.526, 2.945, 20.821], [2.179, 4.396, 22.636], [3.91, 0.289, 21.044], [3.928, 1.986, 24.658], [2.495, 2.564, 15.85], [3.845, 3.042, 20.864], [5.626, 5.787, 19.263], [9.181, 3.137, 24.224], [0.426, 0.552, 23.126], [5.682, 4.388, 22.639], [0.43, 1.986, 24.653], [4.325, 4.518, 16.873], [0.435, 0.262, 20.939], [9.076, 0.622, 19.131], [9.175, 8.38, 24.218], [9.082, 9.526, 20.484], [3.922, 9.67, 24.594], [7.426, 7.228, 24.646], [6.37, 9.262, 15.348], [6.225, 8.543, 18.58], [3.771, 5.555, 20.933], [7.394, 8.225, 20.768], [7.426, 5.797, 23.12], [7.227, 1.71, 18.788], [7.372, 0.283, 20.974], [9.388, 5.753, 16.304], [5.782, 9.467, 20.552], [7.547, 3.086, 20.343], [2.226, 9.375, 20.578], [3.924, 7.23, 24.646], [3.926, 4.425, 24.592], [2.122, 4.228, 20.51], [0.451, 1.496, 19.264], [0.422, 9.671, 24.59], [3.925, 5.799, 23.12], [7.463, 6.844, 19.186], [7.525, 5.536, 20.932], [7.43, 1.984, 24.661], [3.927, 0.552, 23.132], [0.428, 4.427, 24.587], [3.805, 6.77, 19.152], [5.68, 9.638, 22.641], [2.177, 6.918, 22.822], [5.681, 3.134, 24.226], [2.179, 1.666, 22.838], [9.844, 3.177, 18.755], [5.676, 6.912, 22.83], [0.425, 8.298, 20.589], [2.174, 9.642, 22.636], [9.179, 4.391, 22.636], [2.179, 3.138, 24.222], [5.68, 1.663, 22.845], [3.887, 1.635, 19.474], [9.095, 8.132, 18.91], [9.177, 1.667, 22.84], [7.428, 0.549, 23.133], [0.448, 5.576, 20.866], [1.832, 9.756, 15.369], [10.344, 3.11, 16.188], [2.175, 8.382, 24.215], [6.869, 0.624, 17.063], [5.715, 4.204, 20.505], [0.426, 5.801, 23.114], [7.431, 4.424, 24.594], [9.17, 9.642, 22.64], [9.285, 4.213, 20.521], [0.347, 7.071, 18.987], [0.427, 7.231, 24.642], [9.172, 4.094, 17.155], [8.925, 9.05, 14.574], [0.648, 0.509, 17.279], [0.783, 1.332, 14.896], [1.638, 7.649, 13.734], [2.257, 0.267, 19.102], [0.158, 5.681, 11.722], [2.247, 2.867, 18.735], [6.927, 6.382, 17.142], [2.22, 8.166, 18.852], [2.47, 4.058, 16.885], [4.349, 7.218, 17.248], [5.401, 5.951, 16.216], [1.662, 5.301, 15.927], [6.32, 5.156, 14.722], [10.101, 7.125, 14.806], [5.52, 0.387, 19.081], [3.882, 10.024, 17.085], [5.724, 9.695, 17.107], [5.445, 2.856, 18.958], [4.331, 6.807, 14.681], [0.593, 8.014, 17.057], [9.184, 5.558, 18.881], [7.585, 3.187, 17.336], [2.127, 5.52, 18.788], [1.833, 9.536, 17.148], [3.32, 7.204, 13.232]]}, "structure_after_r2SCAN": {"cell_angstrom": [10.5, 10.5, 30.0], "elements": "O O Si O Si O O O O O Si Si O O O O O O O Si O O Si O O O O O Si O O O O Si O Si O Si O O Si O O O Si O O O Si O Si Si Si Si Si O O O O O O O O O Si Si Si Si O Si O Si O O O Hf O O O O O O O Hf Hf O O O O O Hf Hf O O O O O O Hf Hf O O Hf O Hf O O Hf Hf O Hf Hf O O Hf O Hf O O Hf O O O O O O Hf O Hf O O Hf O O O Hf O Hf Hf O O Hf Hf O Nb O O Th O O O O O O Nb O Nb O O Th O O Nb O O O O O O Nb Nb", "tags": "111011001000011111000100110010101011101010011011010000000011000001111111212212121112222111212211112111111221122112221222212122221122111211222112111111111111111111111111111", "positions_angstrom": [[1.524, 3.569, 12.181], [10.061, 4.686, 9.441], [2.222, 0.447, 9.548], [2.556, 7.418, 8.809], [2.251, 2.18, 11.776], [7.392, 0.956, 13.53], [2.048, 0.667, 7.982], [3.734, 3.728, 6.048], [1.546, 9.54, 9.971], [0.396, 8.59, 7.764], [4.088, 7.032, 8.458], [5.14, 9.681, 6.929], [4.251, 5.845, 7.371], [2.022, 1.206, 12.998], [5.2, 0.246, 11.995], [7.353, 3.672, 13.102], [0.118, 7.333, 9.897], [8.488, 6.15, 13.552], [7.866, 5.01, 7.659], [4.957, 4.532, 6.733], [5.914, 10.472, 8.131], [8.124, 0.066, 9.527], [1.022, 4.642, 8.622], [4.654, 8.32, 7.669], [6.083, 1.775, 10.143], [6.258, 8.935, 10.255], [7.579, 8.41, 7.96], [7.849, 2.363, 8.399], [8.154, 2.266, 12.879], [9.134, 9.117, 5.887], [9.583, 2.381, 13.611], [1.551, 3.405, 7.71], [6.914, 4.375, 9.979], [1.189, 8.236, 9.112], [6.805, 8.929, 12.809], [9.73, 6.046, 10.333], [4.267, 8.373, 11.878], [7.139, 3.821, 8.479], [2.798, 5.802, 12.158], [9.204, 5.132, 5.516], [1.572, 5.008, 11.468], [6.347, 9.361, 5.854], [3.873, 10.435, 6.256], [2.022, 4.892, 9.879], [5.652, 9.219, 11.731], [7.524, 7.031, 5.773], [6.267, 5.87, 12.03], [1.56, 1.649, 10.393], [2.306, 0.413, 6.398], [3.805, 0.419, 9.844], [7.704, 5.474, 6.111], [7.001, 9.549, 8.954], [0.225, 5.644, 5.904], [2.143, 3.384, 6.168], [7.676, 8.526, 6.334], [5.615, 3.677, 7.95], [6.231, 4.824, 5.704], [2.024, 1.841, 5.665], [5.265, 6.534, 9.612], [8.392, 2.042, 11.253], [0.423, 7.21, 5.448], [0.58, 5.734, 7.498], [1.295, 9.807, 5.732], [1.266, 4.502, 5.339], [0.193, 8.676, 6.173], [6.584, 5.9, 10.443], [7.138, 5.293, 13.325], [7.674, 1.588, 9.874], [8.167, 6.493, 10.357], [7.337, 9.894, 14.031], [3.832, 2.462, 11.46], [4.747, 1.28, 10.85], [8.993, 7.403, 22.542], [3.917, 8.736, 20.179], [7.244, 10.156, 24.315], [5.496, 8.867, 23.936], [0.361, 3.412, 20.576], [1.998, 4.883, 22.352], [3.741, 0.774, 20.762], [3.748, 2.473, 24.374], [2.521, 3.191, 15.462], [3.696, 3.524, 20.556], [5.453, 6.243, 19.03], [9.0, 3.624, 23.94], [0.245, 1.039, 22.841], [5.502, 4.875, 22.355], [0.249, 2.473, 24.369], [3.988, 5.205, 16.811], [0.259, 0.737, 20.672], [8.92, 1.022, 18.832], [8.994, 8.868, 23.934], [8.916, 9.964, 20.21], [3.741, 10.157, 24.31], [7.245, 7.716, 24.362], [6.19, 9.56, 15.193], [6.17, 9.032, 18.372], [3.527, 6.052, 20.629], [7.237, 8.69, 20.557], [7.245, 6.284, 22.836], [7.067, 2.122, 18.448], [7.194, 0.771, 20.668], [9.385, 6.198, 16.162], [5.626, 9.936, 20.278], [7.353, 3.541, 20.053], [2.088, 9.833, 20.306], [3.743, 7.718, 24.362], [3.745, 4.913, 24.308], [1.936, 4.684, 20.215], [0.288, 1.941, 19.004], [0.241, 10.159, 24.306], [3.744, 6.286, 22.836], [7.293, 7.294, 18.95], [7.357, 5.991, 20.676], [7.25, 2.471, 24.377], [3.746, 1.039, 22.848], [0.247, 4.914, 24.303], [3.617, 7.202, 18.833], [5.499, 10.126, 22.357], [1.996, 7.406, 22.538], [5.5, 3.622, 23.942], [1.998, 2.154, 22.554], [9.585, 3.554, 18.574], [5.495, 7.4, 22.545], [0.273, 8.78, 20.319], [1.993, 10.129, 22.352], [8.998, 4.878, 22.352], [1.998, 3.625, 23.938], [5.499, 2.15, 22.56], [3.711, 2.113, 19.163], [8.932, 8.534, 18.679], [8.996, 2.154, 22.556], [7.247, 1.036, 22.849], [0.256, 6.049, 20.583], [1.592, 10.102, 15.128], [10.654, 3.779, 16.254], [1.994, 8.87, 23.931], [6.688, 0.992, 16.788], [5.556, 4.631, 20.213], [0.245, 6.288, 22.83], [7.25, 4.912, 24.31], [8.99, 10.129, 22.355], [9.09, 4.636, 20.289], [0.188, 7.503, 18.746], [0.246, 7.718, 24.358], [9.09, 4.569, 16.986], [8.802, 9.377, 14.475], [0.515, 0.992, 16.999], [0.806, 1.8, 14.73], [1.523, 8.017, 13.34], [2.08, 0.71, 18.843], [0.096, 5.676, 11.712], [2.06, 3.312, 18.468], [6.83, 6.777, 16.939], [2.043, 8.6, 18.589], [2.129, 4.603, 16.513], [4.354, 7.87, 17.05], [5.258, 6.402, 16.047], [1.558, 5.895, 15.427], [6.148, 5.469, 14.622], [10.036, 7.518, 14.555], [5.311, 0.82, 18.777], [3.656, 10.499, 16.814], [5.497, 10.074, 16.895], [5.308, 3.296, 18.638], [4.202, 7.258, 14.563], [0.422, 8.423, 16.81], [8.987, 5.937, 18.625], [7.549, 3.561, 16.946], [1.859, 5.98, 18.457], [1.657, 9.952, 16.903], [3.183, 7.396, 13.061]]}, "run_times": ["melt and quench of 2 cells with the learned potential PET-MAD, 64 runs (171 atoms): 2,318 to 5,538 s each on 4 vCPUs (AMD EPYC, Intel Xeon).", "r²SCAN relaxation, 128 runs (171 atoms): 137 to 704 s each on 16 vCPUs (AMD EPYC, Intel Xeon).", "HSE06 single point, 4 runs (171 atoms): 494 to 1,164 s each on 16 vCPUs (AMD EPYC, Intel Xeon)."]}